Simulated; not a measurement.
{"formula": "PbCdInCl5", "space_group": "C2/c", "property": "orbital make-up of the electronic states", "method": {"name": "r²SCAN+rVV10, with Löwdin's projections of the states", "program": "our DFT code", "known_error": "In our tests on 61 crystals, our DFT code and VASP agreed within 0.05 eV on a centre and 1 point on a share nine times in ten, but another choice of orbitals often changes a share by 10 to 60% of itself, and typically moves a centre by 0.1 eV, or by 0.3 for an early metal's d and 0.7 for a metal's p."}, "notes": ["Our DFT code projects the states on free atoms' orbitals, made orthogonal by Löwdin's method, and our own script averages over energy, so counts and shares are approximate.", "A shell's centre is the mean energy of the middle 80% of its filled states, over all its element's atoms, and its marks are the means around their 10% and 90% points. Its count includes its share of the bonds, so a formally empty shell has one too.", "In our tests against measurement (in arXiv:1505.05245 and arXiv:2007.11150), r²SCAN put the d states of Zn and Cd 1.6 to 3.2 eV too high.", "Energies are from the valence-band top, and states are counted down to −17 eV. A shell may have gaps between its marks, so its centre is a mean and needn't be a level. Weight in a distant band can pull a mark far out, and the centre too.", "The shares of the highest filled and the lowest empty state are means over any states that are degenerate with them. Those within 0.3 eV can differ, since a flatter band nearby can outweigh that state.", "The rest of the states lies in shells that aren't named, such as most elements' outer s, or in no orbital, as between the atoms. Most metals' empty p shells aren't projected on, so their neighbours' counts and shares take in part of that weight.", "These states are calculated without spin–orbit coupling, which would split In 5p and Pb 6p.", "The remaining notes are on the crystal's structure and ground state.", "Without spin–orbit coupling, the gap in r²SCAN+rVV10 of a halide of Tl or Pb is typically about 10% too narrow.", "With spin–orbit coupling a gap in r²SCAN+rVV10 is usually too narrow, so it needn't be nearer the real one than the gap without."], "values": {"filled_shells": {"Pb 6s": {"electrons_per_atom": 2.0, "centre_eV": -6.27, "lower_mark_eV": -8.4, "upper_mark_eV": -0.8}, "Pb 6p": {"electrons_per_atom": 1.2, "centre_eV": null, "lower_mark_eV": null, "upper_mark_eV": -2.2}, "Cd 4d": {"electrons_per_atom": 10.0, "centre_eV": -7.65, "lower_mark_eV": -7.8, "upper_mark_eV": -6.9}, "In 5s": {"electrons_per_atom": 2.0, "centre_eV": -1.65, "lower_mark_eV": -4.1, "upper_mark_eV": -0.1}, "In 5p": {"electrons_per_atom": 0.7, "centre_eV": null, "lower_mark_eV": null, "upper_mark_eV": -1.5}, "Cl 3p": {"electrons_per_atom": 5.5, "centre_eV": -2.34, "lower_mark_eV": -4.1, "upper_mark_eV": -1.2}}, "shares_within_0.3_eV_of_the_valence_band_top_percent": {"In 5s": 51, "Cl 3p": 43, "In 5p": 2, "Pb 6s": 2, "Pb 6p": 1, "the rest": 2}, "shares_within_0.3_eV_of_the_conduction_band_bottom_percent": {"Pb 6p": 31, "In 5p": 21, "Cl 3p": 12, "In 5s": 1, "the rest": 35}, "shares_of_the_highest_filled_state_percent": {"In 5s": 52, "Cl 3p": 43, "In 5p": 2, "Pb 6s": 2, "the rest": 1}, "shares_of_the_lowest_empty_state_percent": {"In 5p": 32, "Pb 6p": 30, "Cl 3p": 8, "the rest": 29}}, "structure": {"cell": {"a": 8.947, "b": 12.307, "c": 9.785, "beta": 111.81}, "sites": [["Pb", "4a", 0, 0, 0], ["Cd", "4e", 0, 0.3242, 0.25], ["In", "4e", 0, 0.6533, 0.25], ["Cl", "4e", 0, 0.8877, 0.25], ["Cl", "8f", 0.1382, 0.2082, 0.1258], ["Cl", "8f", 0.1796, 0.4264, 0.4674]], "relaxed_in": "r²SCAN+rVV10", "starting_structure": "a calculated one from the Alexandria database"}, "ground_state": {"method": "r²SCAN+rVV10", "program": "our DFT code", "energy_above_hull_meV_per_atom": 99, "magnetic_order": "none"}, "notes_on_the_results": {"notes": ["Part of Pb 6p lies far down, among the s bands, which pull its lower mark down to −14.7 eV, and can pull its centre too, which comes out at −4.95 eV, so neither is given as a value.", "Part of In 5p lies far down, among the s bands, which pull its lower mark down to −14.8 eV, and can pull its centre too, which comes out at −5.00 eV, so neither is given as a value."]}, "run_times": {"this_property": ["Our DFT code, r²SCAN+rVV10 single point with density of states (16 atoms, 48 k-points, 384-point k-mesh for the density of states): 92 s on 16 vCPUs (Intel Xeon)."]}}